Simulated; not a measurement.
{"formula": "Au3SnSb2", "space_group": "I4/mmm", "property": "Mössbauer parameters", "of": {"nucleus": "197Au"}, "method": {"name": "r²SCAN", "program": "dft", "known_error": "Those of linear gold(I) were 11 to 38% too small, and those of square-planar gold(III) up to 1.9 mm/s off, most of all where the measured one is near zero."}, "notes": ["Spin–orbit coupling is left out, which can move the gradients at and beside Au, Sn and Sb. In our tests it moved some heavy elements' by next to nothing, and Bi's in Bi₂Se₃ by over half.", "The line was fitted to shifts from −1.47 to +2.45 mm/s, so one outside that range may be further off."], "values": {"sites": {"Au1": {"isomer_shift_mm_per_s": null, "quadrupole_splitting_mm_per_s": -2.26, "Vzz_1e21_V_per_m2": -21.3, "asymmetry": 0, "Vzz_axis": "along c (towards a neighbouring Sb)"}, "Au2": {"isomer_shift_mm_per_s": null, "quadrupole_splitting_mm_per_s": 0.87, "Vzz_1e21_V_per_m2": 8.18, "asymmetry": 0, "Vzz_axis": "along c (along its bonds to Sb and Sn)"}}}, "structure": {"cell": {"a": 4.01, "c": 17.399}, "sites": [["Au", "2a", 0, 0, 0], ["Au", "4e", 0, 0, 0.3307], ["Sn", "2b", 0, 0, 0.5], ["Sb", "4e", 0, 0, 0.1577]], "relaxed_in": "r²SCAN", "starting_structure": "a calculated one from the Alexandria database"}, "ground_state": {"method": "r²SCAN", "program": "dft", "energy_above_hull_meV_per_atom": 18, "magnetic_order": "none"}, "notes_on_the_results": {"notes": ["The parameters are for atoms at rest. Velocities are for the γ ray of 77.3 keV. The splitting has the sign of eQVzz, for the ground level's tabulated quadrupole moment Q of +547 mb (Stone, IAEA, INDC(NDS)-0833, 2021). A site's number counts its element's sites in the structure's order.", "At Au1 the isomer shift comes out as +4.55 mm/s.", "At Au2 the isomer shift comes out as +3.85 mm/s.", "By Löwdin's projections in the DFT code, Au1's d orbitals hold 9.58 electrons, and dxy + dx²−y² − (dxz + dyz)/2 − dz² is +0.04, with z along the axis of Vzz; Au2's d orbitals hold 9.64 electrons, and dxy + dx²−y² − (dxz + dyz)/2 − dz² is −0.05, with z along the axis of Vzz. These counts move charge from anions to cations, so they compare only between sites with like neighbours, and to about 0.03 electron. A positive imbalance makes Vzz more positive, but uneven p orbitals, which aren't counted, often outweigh it.", "The isomer shift is against a source in Pt, from the density at the nucleus by a straight line that is fitted to the measured shifts of 12 sites. It misses those by nearly a fifth of their range, so the shift isn't given as a value."]}, "run_times": {"this_property": ["r²SCAN single point with electric field gradients (6 atoms, 3,087 k-points): 1.7 min on 4 vCPUs (Intel Xeon).", "r²SCAN single point with electric field gradients on a coarser k-mesh as a check (6 atoms, 1,600 k-points): 27 s on 4 vCPUs (Intel Xeon).", "r²SCAN single point (6 atoms, 576 k-points): 14 s on 4 vCPUs (AMD EPYC).", "Together these used 9.6 vCPU-minutes."]}}